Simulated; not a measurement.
{"formula": "Zr2TcPd", "space_group": "Fm-3m", "property": "Bader charges", "method": {"name": "r²SCAN, with Bader's analysis of the density", "program": "our DFT code", "known_error": "In our tests on over 100 crystals, our DFT code's and VASP's mean charges of an element differed by 0.01 e in the median, and by about 0.3 e at most, in perchlorates, where our DFT code's match a calculation with all the electrons."}, "notes": ["A Bader charge is not an oxidation state: in a salt it's usually smaller, and in an alloy it also counts how the atoms share the space.", "Our own script averages the atoms' charges, and gives any maximum of the density on a bond between two like atoms of a non-metal or metalloid to those atoms.", "Electrons between the atoms, as in an electride, count as an atom's unless the density has a maximum there."], "structure": {"cell": {"a": 6.608}, "sites": [["Zr", "8c", 0.25, 0.25, 0.25], ["Tc", "4a", 0, 0, 0], ["Pd", "4b", 0.5, 0.5, 0.5]], "relaxed_in": "r²SCAN", "starting_structure": "a calculated one from the Materials Project"}, "values": {"mean_charges_e": {"Zr": 1.46, "Tc": -1.53, "Pd": -1.4}, "mean_basin_volumes_Å3": {"Zr": 13.9, "Tc": 23.2, "Pd": 21.0}}, "ground_state": {"method": "r²SCAN", "program": "our DFT code", "energy_above_hull_meV_per_atom": 65, "magnetic_order": "none"}, "notes_on_the_results": {"notes": ["The remaining notes are on the crystal's structure and ground state.", "The crystal lies 65 meV per atom above another structure of this formula, one from OQMD in space group P4/mmm."]}, "run_times": {"this_property": ["Our DFT code, r²SCAN single point with Bader charges (4 atoms, 14×14×14 k-mesh): 6 s on 4 vCPUs (AMD EPYC)."]}}